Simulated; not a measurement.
{"formula": "Ba2Au2SnP", "space_group": "P-6m2", "property": "Bader charges", "method": {"name": "r²SCAN, with Bader's analysis of the density", "program": "our DFT code", "known_error": "In our tests on over 100 crystals, our DFT code's and VASP's mean charges of an element differed by 0.01 e in the median, and by about 0.3 e at most, in perchlorates, where our DFT code's match a calculation with all the electrons."}, "notes": ["Sites are numbered by element in the order of the structure's list, and are given only where an element's atoms differ by 0.05 e or more.", "A Bader charge is not an oxidation state: in a salt it's usually smaller, and in an alloy it also counts how the atoms share the space.", "Our own script averages the atoms' charges, and gives any maximum of the density on a bond between two like atoms of a non-metal or metalloid to those atoms.", "Electrons between the atoms, as in an electride, count as an atom's unless the density has a maximum there.", "The values leave out spin–orbit coupling."], "values": {"mean_charges_e": {"Ba": 1.36, "Au": -0.81, "Sn": -0.21, "P": -0.89}, "charges_of_unlike_sites_e": {"Au1": -0.56, "Au2": -1.07}, "mean_basin_volumes_Å3": {"Ba": 27.6, "Au": 30.1, "Sn": 31.6, "P": 27.6}}, "structure": {"cell": {"a": 4.592, "c": 9.555}, "sites": [["Ba", "2g", 0, 0, 0.2311], ["Au", "1c", "1/3", "2/3", 0], ["Au", "1f", "2/3", "1/3", 0.5], ["Sn", "1d", "1/3", "2/3", 0.5], ["P", "1e", "2/3", "1/3", 0]], "relaxed_in": "r²SCAN", "starting_structure": "a calculated one from the Open Quantum Materials Database"}, "ground_state": {"method": "r²SCAN", "program": "our DFT code", "energy_above_hull_meV_per_atom": 43, "magnetic_order": "none"}, "run_times": {"this_property": ["Our DFT code, r²SCAN single point with Bader charges (6 atoms, 726 k-points): 28 s on 4 vCPUs (AMD EPYC)."]}}